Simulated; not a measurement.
{"material": "amorphous La₀.₆B₀.₄O₁.₅ on monolayer WS₂", "family": "amorphous insulators on monolayer channels", "design": {"channel": "WS2", "host": "La", "guest": "B", "share": 0.4, "nitrogen": 0}, "what": "one periodic stack of amorphous La₀.₆B₀.₄O₁.₅ and monolayer WS₂, with two interfaces", "formula": "La28W12B18H8O73S24", "method": "A stack is periodic, with one perfect trigonal prismatic sheet of 12 formula units between the two faces of a film of the insulator. The film was melted and quenched alone by the learned potential PET-MAD, with every mass set to 25 u, and four hydrogens on each face, which extra anions balance (two H₂O in an oxide). Restraints kept it within 21 Å, the anions apart, and each hydrogen on an anion near its face. That potential, with D3's dispersion, laid the sheet on the film and set the stack's height. Then r²SCAN+rVV10 relaxed its atoms for up to about eight steps at Γ, and r²SCAN at one other k-point lined up the sheet and the film's middle by the potentials at their atoms. The insulator's edges are medians over 6 cells of the glass alone, which PET-MAD quenched and r²SCAN relaxed. They are from PBE0 with 1/ε∞ of exact exchange, in one snapshot of PET-MAD's zero-point and 300 K vibrations. The sheet is cut from the 2H crystal, as r²SCAN+rVV10 relaxes that. Its edges are the free sheet's in HSE06, each moved as spin–orbit coupling moves r²SCAN's. The code is our DFT code, but for the crystal, the spin–orbit shifts and the glass's ε∞, which are VASP's.", "check_against_measurements": {"summary": "This method failed its check, against 20 barriers for holes by photoemission on MoS₂ and WS₂ of one or more layers. A change of insulator was 1.31 eV off (root mean square), where 0.5 was allowed and predicting no change gives 1.28. The values were 1.0 eV off, and the worst, one each of TiO₂ and ZnO, 2.5 eV. Three changes of channel on silica were 0.95 eV off, against 0.57. Six conduction edges by internal photoemission were from 0.4 eV too low to 1.4 eV too high. These figures are from before hydrogen was tethered to the anions in the melt. The channel's gap, which the barrier for electrons subtracts, is unchecked, as are the density, the permittivity and the bonds.", "properties": {}}, "caveats": ["The barriers rest on the dipoles of the film's faces, which the potential and the assumed amount of hydrogen set, and the standard errors leave that out. The potential feels no long-range field, and nothing keeps a film unpolarised. So a stack's barriers are for the film's middle, between faces whose own can differ by 2 eV. An insulator that is grown on a sheet may meet it quite differently, and its screening of the sheet's gap isn't included.", "A stack has a gap if r²SCAN gives it over 0.3 eV at its one k-point. The others are averaged in, and the mean is unsound if they are the majority.", "By our own rule, a cell is partly crystallised if its cations' strongest Bragg peak is over half a perfect crystal's. Glassy ones have 0.15 to 0.4 of it, and some lie between.", "The hybrid's gaps of these glasses can miss those of real films by about 2 eV either way. Silica's is 9.9 eV against a measured 8.9 (Afanas'ev and Stesmans, 2000).", "The quick quench leaves defects in some films, such as molecules of water, or silicon with under four anions."], "this_stack": {"electron_barrier_ev": 3.175, "hole_barrier_ev": 1.14, "r2scan_gap_at_one_k_point_ev": 1.823}, "mean_of_all_stacks": {"electron_barrier_ev": 3.421, "hole_barrier_ev": 0.895, "percent_with_a_gap": 100.0}, "partly_crystallised": false, "strongest_bragg_peak_of_the_cations": 0.168, "closest_pair_across_without_hydrogen": {"atoms": "S–O", "angstrom": 2.96}, "hydrogens_on_no_anion": 0, "oxygens_with_two_or_more_hydrogens": 0, "quench_ps": 15.0, "structure_from_learned_potential": {"lattice_angstrom": [[10.97, 0.0, 0.0], [-5.485, 9.5, 0.0], [0.0, 0.0, 25.208]], "sites_fractional": [["W", 0.1631, 0.6605, 0.0531], ["S", 0.8308, 0.3279, 0.9902], ["S", 0.8302, 0.3274, 0.1143], ["W", 0.3292, 0.9935, 0.0527], ["S", 0.9975, 0.6628, 0.9915], ["S", 0.9965, 0.6597, 0.1159], ["W", 0.1636, 0.1609, 0.0529], ["S", 0.8329, 0.83, 0.9931], ["S", 0.8289, 0.8274, 0.116], ["W", 0.3298, 0.4939, 0.0527], ["S", 0.9968, 0.1604, 0.9906], ["S", 0.998, 0.1623, 0.1153], ["W", 0.4963, 0.8281, 0.0527], ["S", 0.1637, 0.495, 0.9907], ["S", 0.1635, 0.4939, 0.1149], ["W", 0.4959, 0.3276, 0.0513], ["S", 0.1622, 0.9931, 0.9911], ["S", 0.1656, 0.9958, 0.1158], ["W", 0.664, 0.6621, 0.053], ["S", 0.329, 0.3273, 0.99], ["S", 0.3317, 0.3282, 0.1144], ["W", 0.8306, 0.9957, 0.0538], ["S", 0.4976, 0.6616, 0.9908], ["S", 0.4965, 0.6612, 0.1144], ["W", 0.6635, 0.161, 0.052], ["S", 0.3295, 0.8274, 0.9907], ["S", 0.3292, 0.8273, 0.1144], ["W", 0.8323, 0.4948, 0.0523], ["S", 0.4961, 0.1599, 0.9901], ["S", 0.4961, 0.1626, 0.1133], ["W", 0.9979, 0.8278, 0.0545], ["S", 0.6652, 0.496, 0.9903], ["S", 0.6642, 0.4929, 0.1122], ["W", 0.9975, 0.3274, 0.0526], ["S", 0.6642, 0.994, 0.9909], ["S", 0.6619, 0.9952, 0.115], ["O", 0.1927, 0.2978, 0.7179], ["O", 0.6479, 0.1974, 0.569], ["O", 0.6938, 0.702, 0.3143], ["La", 0.4507, 0.3496, 0.6971], ["O", 0.3453, 0.6714, 0.5365], ["B", 0.6473, 0.3359, 0.8516], ["O", 0.5559, 0.6097, 0.7139], ["B", 0.848, 0.8303, 0.4627], ["La", 0.2894, 0.0163, 0.2972], ["O", 0.0528, 0.4114, 0.8066], ["O", 0.6566, 0.5405, 0.6464], ["B", 0.4247, 0.0294, 0.4332], ["O", 0.0955, 0.5112, 0.3571], ["O", 0.4925, 0.5026, 0.551], ["O", 0.4141, 0.9822, 0.2248], ["La", 0.0194, 0.8399, 0.6989], ["La", 0.3588, 0.0804, 0.8007], ["B", 0.3393, 0.9581, 0.6414], ["La", 0.0652, 0.4171, 0.4996], ["B", 0.5404, 0.0052, 0.6999], ["O", 0.4339, 0.0298, 0.6828], ["O", 0.7469, 0.7519, 0.8788], ["La", 0.7956, 0.9726, 0.7336], ["La", 0.2272, 0.4067, 0.3652], ["O", 0.3778, 0.0006, 0.3827], ["La", 0.2206, 0.7408, 0.4063], ["O", 0.7496, 0.9944, 0.3454], ["O", 0.4759, 0.5017, 0.3853], ["B", 0.3949, 0.4226, 0.5863], ["O", 0.3462, 0.3073, 0.444], ["O", 0.1302, 0.2408, 0.5528], ["O", 0.8561, 0.364, 0.4631], ["O", 0.3744, 0.8923, 0.6023], ["O", 0.0769, 0.646, 0.4844], ["O", 0.0294, 0.071, 0.685], ["O", 0.5838, 0.2035, 0.8507], ["O", 0.5929, 0.4076, 0.4332], ["O", 0.5617, 0.1153, 0.4494], ["O", 0.4163, 0.7097, 0.3306], ["O", 0.3247, 0.6817, 0.2431], ["O", 0.649, 0.1125, 0.73], ["O", 0.6433, 0.8599, 0.5821], ["B", 0.7757, 0.2086, 0.5628], ["O", 0.007, 0.7376, 0.3778], ["B", 0.1512, 0.1563, 0.7122], ["O", 0.3897, 0.8627, 0.8216], ["O", 0.5134, 0.2167, 0.2813], ["O", 0.2506, 0.669, 0.71], ["O", 0.1443, 0.0948, 0.354], ["B", 0.4976, 0.852, 0.8132], ["O", 0.9497, 0.8539, 0.4994], ["O", 0.2159, 0.1084, 0.8525], ["O", 0.8177, 0.0573, 0.6352], ["O", 0.2136, 0.0801, 0.5322], ["O", 0.8639, 0.2961, 0.6943], ["O", 0.7756, 0.0848, 0.5447], ["La", 0.1359, 0.8314, 0.5489], ["La", 0.5422, 0.3074, 0.5171], ["B", 0.2219, 0.1919, 0.5573], ["La", 0.0435, 0.2825, 0.6429], ["B", 0.1237, 0.6068, 0.6843], ["O", 0.2422, 0.1133, 0.7263], ["O", 0.6055, 0.8442, 0.8038], ["La", 0.9954, 0.6035, 0.2982], ["La", 0.1418, 0.6585, 0.8003], ["O", 0.7662, 0.7818, 0.667], ["O", 0.1108, 0.5428, 0.6357], ["La", 0.5188, 0.9481, 0.525], ["O", 0.3516, 0.2739, 0.5856], ["La", 0.843, 0.4761, 0.6296], ["B", 0.4704, 0.4063, 0.422], ["La", 0.5486, 0.7118, 0.2443], ["La", 0.6044, 0.4428, 0.3096], ["O", 0.5453, 0.8884, 0.6926], ["La", 0.609, 0.6075, 0.8099], ["La", 0.9344, 0.8957, 0.3267], ["O", 0.5879, 0.5312, 0.2223], ["O", 0.6644, 0.3261, 0.6975], ["La", 0.6441, 0.1757, 0.2243], ["La", 0.6079, 0.761, 0.3896], ["O", 0.7107, 0.4685, 0.8519], ["B", 0.7282, 0.2506, 0.7079], ["O", 0.4686, 0.7822, 0.4573], ["La", 0.7399, 0.6957, 0.5666], ["O", 0.7918, 0.4436, 0.2397], ["La", 0.1152, 0.1017, 0.4457], ["O", 0.8378, 0.7931, 0.7703], ["O", 0.3391, 0.4562, 0.6277], ["O", 0.2788, 0.5544, 0.4506], ["O", 0.9741, 0.0903, 0.7977], ["La", 0.1926, 0.2941, 0.8173], ["B", 0.749, 0.9951, 0.5916], ["O", 0.7482, 0.4966, 0.5395], ["O", 0.141, 0.8648, 0.7812], ["B", 0.3275, 0.7224, 0.2939], ["La", 0.9856, 0.9017, 0.8437], ["La", 0.8075, 0.2407, 0.3888], ["La", 0.85, 0.5658, 0.4417], ["O", 0.052, 0.8429, 0.2709], ["O", 0.3654, 0.5513, 0.8425], ["O", 0.8715, 0.9187, 0.4213], ["O", 0.4412, 0.3538, 0.7848], ["O", 0.7967, 0.191, 0.2928], ["O", 0.9004, 0.3229, 0.5758], ["O", 0.9514, 0.719, 0.6071], ["La", 0.4008, 0.6932, 0.6378], ["B", 0.7451, 0.0468, 0.2965], ["O", 0.3608, 0.4152, 0.2882], ["B", 0.6641, 0.6485, 0.6783], ["O", 0.2473, 0.7786, 0.3109], ["O", 0.0377, 0.2618, 0.4272], ["O", 0.0119, 0.6121, 0.7072], ["O", 0.0053, 0.6875, 0.8639], ["O", 0.7198, 0.7089, 0.4667], ["O", 0.2142, 0.9495, 0.6378], ["O", 0.3272, 0.9467, 0.4732], ["O", 0.8001, 0.4439, 0.3556], ["B", 0.3665, 0.6615, 0.4841], ["O", 0.6867, 0.9662, 0.2522], ["H", 0.7931, 0.4942, 0.2083], ["H", 0.3727, 0.8874, 0.2112], ["H", 0.3375, 0.3825, 0.2523], ["H", 0.6021, 0.4983, 0.1888], ["H", 0.3668, 0.5853, 0.8779], ["H", 0.919, 0.61, 0.8776], ["H", 0.9663, 0.3413, 0.7904], ["H", 0.7284, 0.7239, 0.9153]]}, "structure_after_r2scan": {"lattice_angstrom": [[10.97, 0.0, 0.0], [-5.485, 9.5, 0.0], [0.0, 0.0, 25.208]], "sites_fractional": [["W", 0.2118, 0.6709, 0.0475], ["S", 0.8791, 0.3382, 0.9841], ["S", 0.8779, 0.3375, 0.109], ["W", 0.3772, 0.0034, 0.0468], ["S", 0.0465, 0.6724, 0.9855], ["S", 0.0449, 0.6699, 0.1102], ["W", 0.2118, 0.1705, 0.047], ["S", 0.8812, 0.8392, 0.9856], ["S", 0.8777, 0.8377, 0.11], ["W", 0.378, 0.5043, 0.0473], ["S", 0.0452, 0.1707, 0.9846], ["S", 0.0453, 0.1711, 0.1094], ["W", 0.5446, 0.8384, 0.0467], ["S", 0.2117, 0.5046, 0.9849], ["S", 0.2112, 0.5037, 0.1097], ["W", 0.5455, 0.3392, 0.046], ["S", 0.2105, 0.0031, 0.9848], ["S", 0.2129, 0.005, 0.11], ["W", 0.7125, 0.6718, 0.0469], ["S", 0.3773, 0.338, 0.9843], ["S", 0.3792, 0.3376, 0.1091], ["W", 0.8786, 0.0047, 0.0473], ["S", 0.5443, 0.6708, 0.985], ["S", 0.5454, 0.6724, 0.1091], ["W", 0.7122, 0.1713, 0.0461], ["S", 0.3774, 0.837, 0.9844], ["S", 0.3784, 0.8379, 0.1092], ["W", 0.8793, 0.5048, 0.0467], ["S", 0.5442, 0.1705, 0.9842], ["S", 0.5447, 0.1722, 0.1076], ["W", 0.0458, 0.8379, 0.0483], ["S", 0.7133, 0.506, 0.9842], ["S", 0.7129, 0.5045, 0.1083], ["W", 0.045, 0.3374, 0.047], ["S", 0.7121, 0.004, 0.9842], ["S", 0.7111, 0.0051, 0.1091], ["O", 0.1711, 0.2906, 0.7205], ["O", 0.636, 0.2019, 0.5714], ["O", 0.6876, 0.7003, 0.3157], ["La", 0.433, 0.3431, 0.6994], ["O", 0.3285, 0.672, 0.537], ["B", 0.6283, 0.3346, 0.85], ["O", 0.5369, 0.604, 0.7152], ["B", 0.8396, 0.83, 0.4642], ["La", 0.2801, 0.0159, 0.3], ["O", 0.0275, 0.4032, 0.8163], ["O", 0.6403, 0.5346, 0.6486], ["B", 0.4005, 0.0267, 0.4381], ["O", 0.0754, 0.492, 0.3532], ["O", 0.4763, 0.5103, 0.5563], ["O", 0.4014, 0.9829, 0.2228], ["La", 0.9979, 0.8302, 0.6994], ["La", 0.3374, 0.0716, 0.8026], ["B", 0.3216, 0.9533, 0.6457], ["La", 0.0624, 0.4225, 0.5031], ["B", 0.5211, 0.9989, 0.7044], ["O", 0.4131, 0.0228, 0.6884], ["O", 0.727, 0.7312, 0.8845], ["La", 0.7766, 0.9688, 0.7339], ["La", 0.2289, 0.4114, 0.3661], ["O", 0.3644, 0.0015, 0.386], ["La", 0.2095, 0.7408, 0.408], ["O", 0.7483, 0.9972, 0.3452], ["O", 0.4743, 0.5095, 0.3872], ["B", 0.3792, 0.4224, 0.5904], ["O", 0.3418, 0.3143, 0.4458], ["O", 0.119, 0.237, 0.5552], ["O", 0.8569, 0.3655, 0.4619], ["O", 0.3601, 0.8903, 0.6066], ["O", 0.0654, 0.6445, 0.4864], ["O", 0.0106, 0.0639, 0.687], ["O", 0.5681, 0.2023, 0.8497], ["O", 0.5871, 0.4076, 0.4321], ["O", 0.5298, 0.1184, 0.4588], ["O", 0.4017, 0.7013, 0.3327], ["O", 0.3267, 0.6943, 0.2431], ["O", 0.6323, 0.1069, 0.7332], ["O", 0.6252, 0.8573, 0.5834], ["B", 0.7616, 0.2086, 0.5638], ["O", 0.0017, 0.7411, 0.3779], ["B", 0.1308, 0.1493, 0.7147], ["O", 0.3743, 0.8584, 0.825], ["O", 0.4967, 0.2226, 0.2804], ["O", 0.2326, 0.6544, 0.7111], ["O", 0.1405, 0.1022, 0.3543], ["B", 0.4846, 0.8509, 0.8181], ["O", 0.9385, 0.8499, 0.5017], ["O", 0.1947, 0.1008, 0.8552], ["O", 0.8013, 0.0537, 0.6364], ["O", 0.2095, 0.0822, 0.5341], ["O", 0.8471, 0.2892, 0.6966], ["O", 0.7567, 0.0824, 0.5463], ["La", 0.1211, 0.8277, 0.5517], ["La", 0.5274, 0.3065, 0.5178], ["B", 0.2135, 0.1916, 0.56], ["La", 0.0279, 0.2781, 0.6441], ["B", 0.1066, 0.5991, 0.6846], ["O", 0.2233, 0.109, 0.73], ["O", 0.5956, 0.8469, 0.8106], ["La", 0.9872, 0.6096, 0.2972], ["La", 0.1282, 0.6499, 0.8005], ["O", 0.7451, 0.7768, 0.6677], ["O", 0.0922, 0.5386, 0.6352], ["La", 0.5007, 0.9493, 0.5285], ["O", 0.3428, 0.2759, 0.5882], ["La", 0.8242, 0.4685, 0.6308], ["B", 0.4665, 0.4112, 0.4233], ["La", 0.5391, 0.699, 0.2471], ["La", 0.603, 0.4443, 0.3154], ["O", 0.5239, 0.8805, 0.6977], ["La", 0.5841, 0.603, 0.8103], ["La", 0.9279, 0.9011, 0.3289], ["O", 0.6027, 0.5351, 0.2159], ["O", 0.6464, 0.3192, 0.7001], ["La", 0.6302, 0.1769, 0.2275], ["La", 0.6011, 0.7685, 0.3916], ["O", 0.6913, 0.4673, 0.8523], ["B", 0.7115, 0.2447, 0.7103], ["O", 0.4633, 0.7884, 0.46], ["La", 0.7255, 0.6947, 0.5682], ["O", 0.7826, 0.4432, 0.2401], ["La", 0.1117, 0.1039, 0.4481], ["O", 0.8154, 0.7852, 0.7708], ["O", 0.3158, 0.4484, 0.6315], ["O", 0.272, 0.5618, 0.4498], ["O", 0.9557, 0.0819, 0.7991], ["La", 0.17, 0.2857, 0.8175], ["B", 0.7319, 0.9926, 0.5927], ["O", 0.7345, 0.4964, 0.5398], ["O", 0.1222, 0.8555, 0.7829], ["B", 0.3213, 0.7237, 0.2951], ["La", 0.9645, 0.8901, 0.8424], ["La", 0.8456, 0.2688, 0.3829], ["La", 0.8414, 0.5656, 0.4449], ["O", 0.0442, 0.8492, 0.2711], ["O", 0.3407, 0.5543, 0.8399], ["O", 0.8671, 0.922, 0.4232], ["O", 0.425, 0.3513, 0.7876], ["O", 0.7895, 0.1865, 0.2892], ["O", 0.8883, 0.3211, 0.5761], ["O", 0.9337, 0.7136, 0.6094], ["La", 0.389, 0.6898, 0.6388], ["B", 0.7347, 0.042, 0.2958], ["O", 0.3673, 0.4358, 0.2846], ["B", 0.6458, 0.6426, 0.6795], ["O", 0.2397, 0.7785, 0.3119], ["O", 0.0438, 0.2689, 0.4287], ["O", 0.9966, 0.606, 0.7085], ["O", 0.985, 0.6734, 0.8657], ["O", 0.7099, 0.7098, 0.4665], ["O", 0.1967, 0.945, 0.641], ["O", 0.2982, 0.9337, 0.4747], ["O", 0.7983, 0.4511, 0.3556], ["B", 0.3575, 0.6666, 0.485], ["O", 0.6681, 0.9555, 0.2536], ["H", 0.747, 0.4918, 0.2181], ["H", 0.3703, 0.8833, 0.2193], ["H", 0.3313, 0.3739, 0.2544], ["H", 0.5346, 0.4559, 0.1954], ["H", 0.3411, 0.5859, 0.8756], ["H", 0.8956, 0.5892, 0.8722], ["H", 0.9342, 0.3343, 0.8046], ["H", 0.7352, 0.6586, 0.9033]]}, "definitions": "The barrier for holes is the channel's valence edge less the insulator's, and that for electrons is the insulator's conduction edge less the channel's. By our own rule, the glass's valence edge passes over one filled level for every 20 anions, which in oxides usually puts it 0.2 to 0.7 eV under the highest, and with nitrogen can put it further. Its conduction edge passes over up to as many empty levels that are spread over fewer than ten atoms.", "run_times": ["r²SCAN and HSE06 on the channel in our DFT code, 2 runs (3 to 12 atoms): 22 to 28 s each on 16 vCPUs (AMD EPYC, Intel Xeon).", "melt, quench and vibrations of the glass with PET-MAD, 6 runs (100 atoms): 2,052 to 2,520 s each on 4 vCPUs (AMD EPYC).", "r²SCAN relaxation of the glass in our DFT code, 6 runs (100 atoms): 241 to 827 s each on 16 vCPUs (AMD EPYC).", "levels of the glass in our DFT code, once with HSE06 and twice with dielectric-dependent PBE0, 6 runs (100 atoms): 228 to 467 s each on 16 vCPUs (AMD EPYC).", "melt and quench of the film with PET-MAD, 16 runs (127 atoms): 1,413 to 3,578 s each on 4 vCPUs (AMD EPYC).", "relaxation of the sheet on the film with PET-MAD and D3, 16 runs (163 atoms): 256 to 746 s each on 4 vCPUs (AMD EPYC, Intel Xeon).", "r²SCAN+rVV10 relaxation of the stack in our DFT code, 16 runs (163 atoms): 65 to 200 s each on 16 vCPUs (AMD EPYC)."]}